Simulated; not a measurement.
{"formula": "NiInGa4", "space_group": "P2_1/m", "property": "relaxed structure and formation energy", "method": {"name": "r²SCAN", "program": "dft", "known_error": "On alloys and other crystals with few anions or none in our tests, it missed measured formation enthalpies by 0.05 eV per atom and volumes by 1.5% on average. Its competing phases and elements may have used any of our builds. Put on one zero, their energies agreed within 0.13 meV per atom in nine of ten, but about one magnetic run in fifty ended in another state."}, "notes": ["A learned potential took the relaxation's first steps, and DFT finished it. No distortion of lower symmetry was looked for, except any that an order of spins or orbitals brings, so the crystal may be unstable against one.", "The hull is built from a list of measured and predicted phases of these elements, in the same method. Most of those were relaxed by a learned potential and then loosely by DFT, which in a few left the potential's cell as it was.", "In our tests the cohesive energies of 22 transition metals missed by 0.4 eV per atom on average, and a compound carries its elements' errors in proportion.", "The states at the Fermi level are averaged over about 0.1 eV.", "A label such as Ga1 counts that element's sites, in the structure's order.", "Our list of phases has no other structure of this formula, so none was compared."], "values": {"formation_energy_eV_per_atom": -0.088, "energy_above_hull_meV_per_atom": 99, "cohesive_energy_eV_per_atom": 3.16, "band_gap_eV": 0.0, "states_at_fermi_level_per_eV_per_atom": 0.31, "unenhanced_sommerfeld_coefficient_mJ_per_K2_per_mol_of_atoms": 0.73, "density_g_per_cm3": 7.35, "volume_Å3_per_atom": 17.03, "magnetic_order": "none", "dimensions_of_bonding": 3, "is_polar": false, "nearest_neighbours_Å": {"Ni–Ga": 2.38, "Ni–In": 2.64, "Ga–Ga": 2.68}, "neighbours": {"Ni": "7 Ga at 2.38 to 2.56 Å and 2 In at 2.64 and 2.78 Å", "In": "2 Ni at 2.64 and 2.78 Å and 11 Ga at 2.82 to 3.42 Å", "Ga1": "6 Ga (2 at 2.68, 2 at 2.71 and 2 at 3.17 Å) and 4 In (2 at 2.92 and 2 at 3.42 Å)", "Ga2": "1 Ni at 2.38 Å, 8 Ga at 2.68 to 3.17 Å and 1 In at 2.82 Å", "Ga3": "3 Ni (1 at 2.50, 1 at 2.55 and 1 at 2.56 Å), 6 Ga at 2.68 to 2.94 Å and 3 In (1 at 3.11, 1 at 3.16 and 1 at 3.22 Å) [distorted cuboctahedron]"}, "shortest_distances_of_other_pairs_Å": {"Ni–Ni": 3.84, "In–In": 3.84}, "lowest_mixture_of_other_formulas": [{"formula": "Ni3Ga7", "space_group": "R-3m", "share_of_atoms": 0.556, "formation_energy_eV_per_atom": -0.337, "structure_is_from": "our own calculations"}, {"formula": "Ga", "share_of_atoms": 0.278}, {"formula": "In", "share_of_atoms": 0.167}], "energy_above_that_mixture_meV_per_atom": 99}, "structure": {"cell": {"a": 3.837, "b": 7.608, "c": 7.063, "beta": 97.71}, "sites": [["Ni", "2e", 0.2571, 0.25, 0.505], ["In", "2e", 0.6638, 0.25, 0.2325], ["Ga", "2a", 0, 0, 0], ["Ga", "2e", 0.3635, 0.25, 0.8449], ["Ga", "4f", 0.2125, 0.557, 0.3769]], "relaxed_in": "r²SCAN", "before_relaxation": {"source": "a calculated one from the Alexandria database", "space_group": "P2_1/m", "cell": {"a": 3.849, "b": 7.683, "c": 7.302, "beta": 96.99}, "sites": [["Ni", "2e", 0.2544, 0.25, 0.5077], ["In", "2e", 0.6605, 0.25, 0.2349], ["Ga", "2a", 0, 0, 0], ["Ga", "2e", 0.3649, 0.25, 0.8439], ["Ga", "4f", 0.2134, 0.555, 0.3755]]}}, "notes_on_the_results": {"notes": ["The formation energy is relative to ferromagnetic fcc Ni, tetragonal In and α-Ga.", "No lower state came from starting with parallel or opposed spins."]}, "run_times": {"relaxation_and_ground_state": ["The learned potential PET-OMat, first guess at the structure, which DFT may not use (12 atoms): 7 s on 4 vCPUs (Intel Xeon).", "r²SCAN single point, 4 runs (12 atoms): from 13 s (54 k-points, spin-polarised) to 25 s (160 k-points, light settings) on 4 vCPUs, summing to 81 s.", "r²SCAN single point, 9 runs: from 7 s to 24 s (both of those: 12 atoms, 160 k-points, spin-polarised, light settings) on 16 vCPUs, summing to 2.0 min.", "r²SCAN relaxation, 2 runs (12 atoms): 13 s (200 k-points, 8 steps) and 20 s (480 k-points, 5 steps) on 16 vCPUs (AMD EPYC).", "r²SCAN single point with band energies (12 atoms, 240 k-points, bands at 346 k-points): 19 s on 16 vCPUs (AMD EPYC).", "Together these used 52 vCPU-minutes."]}}